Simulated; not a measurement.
{"material": "amorphous La₀.₇Sc₀.₃O₁.₅ on 4H-SiC", "family": "amorphous insulators on GaN and silicon carbide", "design": {"channel": "4H-SiC", "host": "La", "guest": "Sc", "share": 0.3, "nitrogen": 0}, "what": "one periodic stack of amorphous La₀.₇Sc₀.₃O₁.₅ and 4H-SiC(0001), with two interfaces", "formula": "La25Sc11C120H24O66Si120", "method": "Quenched from the melt with the learned potential PET-MAD, and partly relaxed in r²SCAN with the channel's inner planes held. The barriers use this stack's line-up, HSE06 edges for the channel, and dielectric-dependent PBE0 edges for the vibrating glass. The channel is two mirrored halves, whose backs are capped with hydrogen and face each other across a gap.", "check_against_measurements": {"summary": "Barriers for holes were compared with 18 photoemission values from three groups, mostly of simple oxides on GaN. A change of insulator within one group's values was 0.63 eV off, against 1.03 eV for predicting no change, but among the metal oxides alone it was hardly better than predicting no change. Barriers for electrons failed the same check (1.6 eV off, no better than no change), and oxynitrides, the interface's own dipole and the other properties are unchecked.", "properties": {"barrier for holes": {"bar": "missed, with an error in a change of 0.63 eV, where 0.5 was allowed and predicting no change gives 1.03", "least_change_taken_as_resolved": "0.65 eV"}}, "failed": {"barrier for electrons": "an error in a change of 1.63 eV, against a bar of 0.50 and 1.60 for predicting no change"}}, "known_limit": "Against 12 measured cases on GaN and SiC, ten of this method's conduction edges were within about 0.8 eV, as often high as low. MgO's was about 3 eV too low, and that of an oxide of Al and Ti 1.5 eV too high. So a change in the barrier for electrons between insulators was no better than predicting none.", "caveats": ["By our own rule, a cell is partly crystallised if its cations' strongest Bragg peak is over half a perfect crystal's. Glassy ones have 0.15 to 0.4 of it, and some lie between.", "The hybrid's gaps of these glasses can miss those of real films by about 2 eV either way. Silica's is 9.9 eV against a measured 8.9 (Afanas'ev and Stesmans, 2000), and MgO's barriers on GaN are 2.3 eV for holes and 0.1 for electrons, against a measured 1.2 and 2.8 (Supardan and colleagues, 2019)."], "quench_ps": 13.8, "partly_crystallised": false, "strongest_bragg_peak_of_the_cations": 0.442, "barriers_ev": {"electrons": 0.069, "holes": 1.967}, "r2scan_gap_at_one_k_point_ev": 1.095, "largest_force_left_ev_angstrom": 0.09, "structure_from_learned_potential": {"lattice_angstrom": [[9.228, 5.328, 0.0], [-9.228, 5.328, 0.0], [0.0, 0.0, 46.161]], "sites_fractional": [["Si", 0.998, 0.5, 0.5889], ["Si", 0.1637, 0.8303, 0.5955], ["Si", 0.999, 0.0007, 0.5958], ["Si", 0.1684, 0.3339, 0.5939], ["Si", 0.3284, 0.6626, 0.5931], ["Si", 0.3352, 0.1657, 0.5952], ["Si", 0.5006, 0.5006, 0.5936], ["Si", 0.6655, 0.833, 0.5935], ["Si", 0.4998, 0.9972, 0.594], ["Si", 0.6619, 0.3267, 0.5943], ["Si", 0.833, 0.6687, 0.594], ["Si", 0.8342, 0.1696, 0.5945], ["C", 0.1653, 0.6676, 0.5791], ["C", 0.3317, 0.9976, 0.581], ["C", 0.167, 0.1657, 0.5813], ["C", 0.333, 0.4987, 0.5796], ["C", 0.4974, 0.8299, 0.58], ["C", 0.4992, 0.3323, 0.5802], ["C", 0.6668, 0.6673, 0.5797], ["C", 0.8337, 0.0016, 0.5808], ["C", 0.6669, 0.1651, 0.5799], ["C", 0.8285, 0.498, 0.5803], ["C", 0.9999, 0.8349, 0.5808], ["C", 0.0009, 0.3328, 0.5795], ["Si", 0.1666, 0.6673, 0.5386], ["Si", 0.3327, 0.9996, 0.5399], ["Si", 0.1668, 0.1662, 0.5399], ["Si", 0.3334, 0.4996, 0.5391], ["Si", 0.4996, 0.8328, 0.5393], ["Si", 0.4995, 0.3328, 0.5395], ["Si", 0.6667, 0.6669, 0.5392], ["Si", 0.8336, 0.0003, 0.5397], ["Si", 0.6665, 0.1662, 0.5393], ["Si", 0.8322, 0.4996, 0.539], ["Si", 0.0002, 0.8343, 0.5398], ["Si", 0.0001, 0.3331, 0.5387], ["C", 0.1667, 0.5, 0.5256], ["C", 0.3333, 0.8333, 0.5256], ["C", 0.1667, 1.0, 0.5256], ["C", 0.3333, 0.3333, 0.5256], ["C", 0.5, 0.6667, 0.5256], ["C", 0.5, 0.1667, 0.5256], ["C", 0.6667, 0.5, 0.5256], ["C", 0.8333, 0.8333, 0.5256], ["C", 0.6667, 1.0, 0.5256], ["C", 0.8333, 0.3333, 0.5256], ["C", 0.0, 0.6667, 0.5256], ["C", 0.0, 0.1667, 0.5256], ["Si", 0.1667, 0.5, 0.4846], ["Si", 0.3333, 0.8333, 0.4846], ["Si", 0.1667, 1.0, 0.4846], ["Si", 0.3333, 0.3333, 0.4846], ["Si", 0.5, 0.6667, 0.4846], ["Si", 0.5, 0.1667, 0.4846], ["Si", 0.6667, 0.5, 0.4846], ["Si", 0.8333, 0.8333, 0.4846], ["Si", 0.6667, 1.0, 0.4846], ["Si", 0.8333, 0.3333, 0.4846], ["Si", 0.0, 0.6667, 0.4846], ["Si", 0.0, 0.1667, 0.4846], ["C", 0.1667, 0.6667, 0.4709], ["C", 0.3333, 0.0, 0.4709], ["C", 0.1667, 0.1667, 0.4709], ["C", 0.3333, 0.5, 0.4709], ["C", 0.5, 0.8333, 0.4709], ["C", 0.5, 0.3333, 0.4709], ["C", 0.6667, 0.6667, 0.4709], ["C", 0.8333, 0.0, 0.4709], ["C", 0.6667, 0.1667, 0.4709], ["C", 0.8333, 0.5, 0.4709], ["C", 0.0, 0.8333, 0.4709], ["C", 0.0, 0.3333, 0.4709], ["Si", 0.1667, 0.6667, 0.43], ["Si", 0.3333, 0.0, 0.43], ["Si", 0.1667, 0.1667, 0.43], ["Si", 0.3333, 0.5, 0.43], ["Si", 0.5, 0.8333, 0.43], ["Si", 0.5, 0.3333, 0.43], ["Si", 0.6667, 0.6667, 0.43], ["Si", 0.8333, 0.0, 0.43], ["Si", 0.6667, 0.1667, 0.43], ["Si", 0.8333, 0.5, 0.43], ["Si", 0.0, 0.8333, 0.43], ["Si", 0.0, 0.3333, 0.43], ["C", 1.0, 0.5, 0.4165], ["C", 0.1667, 0.8333, 0.4165], ["C", 0.0, 0.0, 0.4165], ["C", 0.1667, 0.3333, 0.4165], ["C", 0.3333, 0.6667, 0.4165], ["C", 0.3333, 0.1667, 0.4165], ["C", 0.5, 0.5, 0.4165], ["C", 0.6667, 0.8333, 0.4165], ["C", 0.5, 1.0, 0.4165], ["C", 0.6667, 0.3333, 0.4165], ["C", 0.8333, 0.6667, 0.4165], ["C", 0.8333, 0.1667, 0.4165], ["Si", 1.0, 0.5, 0.3755], ["Si", 0.1667, 0.8333, 0.3755], ["Si", 0.0, 0.0, 0.3755], ["Si", 0.1667, 0.3333, 0.3755], ["Si", 0.3333, 0.6667, 0.3755], ["Si", 0.3333, 0.1667, 0.3755], ["Si", 0.5, 0.5, 0.3755], ["Si", 0.6667, 0.8333, 0.3755], ["Si", 0.5, 1.0, 0.3755], ["Si", 0.6667, 0.3333, 0.3755], ["Si", 0.8333, 0.6667, 0.3755], ["Si", 0.8333, 0.1667, 0.3755], ["C", 0.1667, 0.6667, 0.3618], ["C", 0.3333, 0.0, 0.3618], ["C", 0.1667, 0.1667, 0.3618], ["C", 0.3333, 0.5, 0.3618], ["C", 0.5, 0.8333, 0.3618], ["C", 0.5, 0.3333, 0.3618], ["C", 0.6667, 0.6667, 0.3618], ["C", 0.8333, 0.0, 0.3618], ["C", 0.6667, 0.1667, 0.3618], ["C", 0.8333, 0.5, 0.3618], ["C", 0.0, 0.8333, 0.3618], ["C", 0.0, 0.3333, 0.3618], ["H", 0.1667, 0.6667, 0.3386], ["H", 0.3333, 0.0, 0.3386], ["H", 0.1667, 0.1667, 0.3386], ["H", 0.3333, 0.5, 0.3386], ["H", 0.5, 0.8333, 0.3386], ["H", 0.5, 0.3333, 0.3386], ["H", 0.6667, 0.6667, 0.3386], ["H", 0.8333, 0.0, 0.3386], ["H", 0.6667, 0.1667, 0.3386], ["H", 0.8333, 0.5, 0.3386], ["H", 0.0, 0.8333, 0.3386], ["H", 0.0, 0.3333, 0.3386], ["Si", 0.9948, 0.4947, 0.999], ["Si", 0.1682, 0.8335, 0.9995], ["Si", 0.0034, 0.9963, 0.9998], ["Si", 0.1611, 0.3302, 0.0008], ["Si", 0.3323, 0.6659, 0.9989], ["Si", 0.3338, 0.1749, 0.9997], ["Si", 0.5031, 0.5039, 0.9989], ["Si", 0.6708, 0.8341, 0.998], ["Si", 0.4992, 0.0061, 0.0003], ["Si", 0.6652, 0.3372, 0.9992], ["Si", 0.8395, 0.6676, 0.0001], ["Si", 0.8282, 0.1664, 0.0022], ["C", 0.1649, 0.6639, 0.0123], ["C", 0.3323, 0.0037, 0.0131], ["C", 0.1651, 0.1665, 0.014], ["C", 0.3323, 0.4994, 0.0123], ["C", 0.5012, 0.8351, 0.0118], ["C", 0.501, 0.3377, 0.0134], ["C", 0.6699, 0.6692, 0.0127], ["C", 0.8348, 0.9997, 0.0128], ["C", 0.664, 0.1697, 0.014], ["C", 0.833, 0.4988, 0.0136], ["C", 0.0035, 0.8333, 0.014], ["C", 0.9971, 0.3324, 0.0143], ["Si", 0.1661, 0.6659, 0.054], ["Si", 0.3329, 0.0008, 0.0543], ["Si", 0.1663, 0.1664, 0.0547], ["Si", 0.3333, 0.5, 0.0541], ["Si", 0.5003, 0.8335, 0.0539], ["Si", 0.5004, 0.3344, 0.0544], ["Si", 0.6672, 0.6672, 0.0541], ["Si", 0.8335, 0.9994, 0.0543], ["Si", 0.6659, 0.1675, 0.0549], ["Si", 0.8332, 0.4996, 0.0544], ["Si", 0.0008, 0.8335, 0.0547], ["Si", 0.9996, 0.3335, 0.0549], ["C", 0.1667, 0.5, 0.0681], ["C", 0.3333, 0.8333, 0.0681], ["C", 0.1667, 1.0, 0.0681], ["C", 0.3333, 0.3333, 0.0681], ["C", 0.5, 0.6667, 0.0681], ["C", 0.5, 0.1667, 0.0681], ["C", 0.6667, 0.5, 0.0681], ["C", 0.8333, 0.8333, 0.0681], ["C", 0.6667, 1.0, 0.0681], ["C", 0.8333, 0.3333, 0.0681], ["C", 0.0, 0.6667, 0.0681], ["C", 0.0, 0.1667, 0.0681], ["Si", 0.1667, 0.5, 0.1091], ["Si", 0.3333, 0.8333, 0.1091], ["Si", 0.1667, 1.0, 0.1091], ["Si", 0.3333, 0.3333, 0.1091], ["Si", 0.5, 0.6667, 0.1091], ["Si", 0.5, 0.1667, 0.1091], ["Si", 0.6667, 0.5, 0.1091], ["Si", 0.8333, 0.8333, 0.1091], ["Si", 0.6667, 1.0, 0.1091], ["Si", 0.8333, 0.3333, 0.1091], ["Si", 0.0, 0.6667, 0.1091], ["Si", 0.0, 0.1667, 0.1091], ["C", 0.1667, 0.6667, 0.1228], ["C", 0.3333, 0.0, 0.1228], ["C", 0.1667, 0.1667, 0.1228], ["C", 0.3333, 0.5, 0.1228], ["C", 0.5, 0.8333, 0.1228], ["C", 0.5, 0.3333, 0.1228], ["C", 0.6667, 0.6667, 0.1228], ["C", 0.8333, 0.0, 0.1228], ["C", 0.6667, 0.1667, 0.1228], ["C", 0.8333, 0.5, 0.1228], ["C", 0.0, 0.8333, 0.1228], ["C", 0.0, 0.3333, 0.1228], ["Si", 0.1667, 0.6667, 0.1636], ["Si", 0.3333, 0.0, 0.1636], ["Si", 0.1667, 0.1667, 0.1636], ["Si", 0.3333, 0.5, 0.1636], ["Si", 0.5, 0.8333, 0.1636], ["Si", 0.5, 0.3333, 0.1636], ["Si", 0.6667, 0.6667, 0.1636], ["Si", 0.8333, 0.0, 0.1636], ["Si", 0.6667, 0.1667, 0.1636], ["Si", 0.8333, 0.5, 0.1636], ["Si", 0.0, 0.8333, 0.1636], ["Si", 0.0, 0.3333, 0.1636], ["C", 1.0, 0.5, 0.1772], ["C", 0.1667, 0.8333, 0.1772], ["C", 0.0, 0.0, 0.1772], ["C", 0.1667, 0.3333, 0.1772], ["C", 0.3333, 0.6667, 0.1772], ["C", 0.3333, 0.1667, 0.1772], ["C", 0.5, 0.5, 0.1772], ["C", 0.6667, 0.8333, 0.1772], ["C", 0.5, 1.0, 0.1772], ["C", 0.6667, 0.3333, 0.1772], ["C", 0.8333, 0.6667, 0.1772], ["C", 0.8333, 0.1667, 0.1772], ["Si", 1.0, 0.5, 0.2182], ["Si", 0.1667, 0.8333, 0.2182], ["Si", 0.0, 0.0, 0.2182], ["Si", 0.1667, 0.3333, 0.2182], ["Si", 0.3333, 0.6667, 0.2182], ["Si", 0.3333, 0.1667, 0.2182], ["Si", 0.5, 0.5, 0.2182], ["Si", 0.6667, 0.8333, 0.2182], ["Si", 0.5, 1.0, 0.2182], ["Si", 0.6667, 0.3333, 0.2182], ["Si", 0.8333, 0.6667, 0.2182], ["Si", 0.8333, 0.1667, 0.2182], ["C", 0.1667, 0.6667, 0.2318], ["C", 0.3333, 0.0, 0.2318], ["C", 0.1667, 0.1667, 0.2318], ["C", 0.3333, 0.5, 0.2318], ["C", 0.5, 0.8333, 0.2318], ["C", 0.5, 0.3333, 0.2318], ["C", 0.6667, 0.6667, 0.2318], ["C", 0.8333, 0.0, 0.2318], ["C", 0.6667, 0.1667, 0.2318], ["C", 0.8333, 0.5, 0.2318], ["C", 0.0, 0.8333, 0.2318], ["C", 0.0, 0.3333, 0.2318], ["H", 0.1667, 0.6667, 0.255], ["H", 0.3333, 0.0, 0.255], ["H", 0.1667, 0.1667, 0.255], ["H", 0.3333, 0.5, 0.255], ["H", 0.5, 0.8333, 0.255], ["H", 0.5, 0.3333, 0.255], ["H", 0.6667, 0.6667, 0.255], ["H", 0.8333, 0.0, 0.255], ["H", 0.6667, 0.1667, 0.255], ["H", 0.8333, 0.5, 0.255], ["H", 0.0, 0.8333, 0.255], ["H", 0.0, 0.3333, 0.255], ["La", 0.1821, 0.9752, 0.7479], ["O", 0.2656, 0.1796, 0.8006], ["O", 0.3444, 0.1678, 0.6307], ["O", 0.1492, 0.8093, 0.6303], ["Sc", 0.97, 0.1394, 0.9478], ["O", 0.3655, 0.8767, 0.7377], ["O", 0.5063, 0.5091, 0.6286], ["La", 0.4838, 0.3636, 0.7265], ["O", 0.4001, 0.4855, 0.8396], ["O", 0.8488, 0.1864, 0.6297], ["O", 0.4232, 0.1594, 0.7519], ["O", 0.2292, 0.5258, 0.9002], ["Sc", 0.0111, 0.4169, 0.7812], ["O", 0.5471, 0.039, 0.7848], ["La", 0.3661, 0.4283, 0.7895], ["O", 0.0888, 0.783, 0.7142], ["La", 0.0066, 0.8236, 0.6666], ["O", 0.3888, 0.433, 0.6867], ["O", 0.9739, 0.2129, 0.792], ["O", 0.0722, 0.9188, 0.8397], ["La", 0.295, 0.0229, 0.9317], ["O", 0.2332, 0.284, 0.7383], ["O", 0.4448, 0.5845, 0.7425], ["La", 0.7323, 0.012, 0.7995], ["O", 0.5188, 0.4464, 0.8979], ["O", 0.2299, 0.1685, 0.9028], ["La", 0.711, 0.6192, 0.9291], ["O", 0.8574, 0.6696, 0.9654], ["O", 0.664, 0.8348, 0.6289], ["La", 0.6428, 0.7062, 0.8449], ["O", 0.6708, 0.8355, 0.9616], ["La", 0.9322, 0.5364, 0.7268], ["O", 0.2305, 0.8777, 0.7915], ["Sc", 0.7355, 0.5416, 0.7923], ["O", 0.4376, 0.105, 0.843], ["O", 0.8461, 0.2942, 0.7466], ["La", 0.7818, 0.0089, 0.6631], ["O", 0.0716, 0.3312, 0.6915], ["La", 0.9857, 0.0245, 0.8797], ["O", 0.1324, 0.5111, 0.7465], ["Sc", 0.044, 0.7502, 0.8142], ["O", 0.1768, 0.8331, 0.964], ["Sc", 0.4768, 0.1125, 0.6589], ["O", 0.4874, 0.8149, 0.829], ["La", 0.6966, 0.7486, 0.7385], ["O", 0.9814, 0.9579, 0.7728], ["O", 0.9778, 0.0255, 0.6933], ["Sc", 0.4371, 0.1386, 0.7985], ["O", 0.3366, 0.6711, 0.9625], ["O", 0.8357, 0.961, 0.8371], ["La", 0.4758, 0.6655, 0.6619], ["O", 0.1096, 0.6684, 0.8465], ["O", 0.7253, 0.9753, 0.7465], ["La", 0.5974, 0.1012, 0.733], ["O", 0.82, 0.1666, 0.9664], ["O", 0.4262, 0.887, 0.909], ["O", 0.7019, 0.7254, 0.687], ["O", 0.6661, 0.3416, 0.9635], ["La", 0.3773, 0.2742, 0.8603], ["La", 0.1967, 0.2069, 0.6662], ["La", 0.3245, 0.3989, 0.9289], ["O", 0.5324, 0.9663, 0.6858], ["O", 0.8278, 0.6384, 0.8321], ["O", 0.126, 0.2218, 0.8487], ["O", 0.7224, 0.5402, 0.7452], ["O", 0.2629, 0.6354, 0.6879], ["O", 0.508, 0.999, 0.6288], ["La", 0.6733, 0.489, 0.6618], ["O", 0.5087, 0.5135, 0.9634], ["La", 0.3575, 0.7627, 0.7806], ["La", 0.3467, 0.8772, 0.8599], ["O", 0.9455, 0.5716, 0.7844], ["O", 0.1642, 0.3384, 0.6292], ["La", 0.0692, 0.4812, 0.6538], ["O", 0.3333, 0.1941, 0.9647], ["Sc", 0.0572, 0.0712, 0.8124], ["O", 0.2848, 0.0126, 0.682], ["O", 0.1324, 0.8307, 0.8975], ["La", 0.7951, 0.311, 0.93], ["La", 0.1362, 0.647, 0.9287], ["O", 0.0078, 0.9929, 0.964], ["O", 0.8326, 0.6666, 0.629], ["La", 0.9775, 0.1632, 0.7367], ["Sc", 0.5035, 0.8531, 0.9454], ["O", 0.8154, 0.7652, 0.8868], ["O", 0.6527, 0.3152, 0.6295], ["O", 0.997, 0.0037, 0.6316], ["O", 0.2052, 0.5195, 0.8027], ["O", 0.9165, 0.1722, 0.9092], ["O", 0.6346, 0.6649, 0.7927], ["O", 0.9128, 0.5514, 0.6765], ["Sc", 0.3065, 0.8401, 0.6979], ["Sc", 0.9544, 0.6944, 0.8734], ["O", 0.5579, 0.3595, 0.7995], ["O", 0.4985, 0.0145, 0.9643], ["O", 0.5805, 0.2703, 0.692], ["O", 0.9836, 0.4761, 0.9631], ["Sc", 0.2533, 0.4777, 0.7171], ["La", 0.1716, 0.4619, 0.8527], ["O", 0.8901, 0.533, 0.9038], ["O", 0.307, 0.6462, 0.6278], ["O", 0.1407, 0.3168, 0.965]]}, "structure_after_r2scan": {"lattice_angstrom": [[9.228, 5.328, 0.0], [-9.228, 5.328, 0.0], [0.0, 0.0, 46.161]], "sites_fractional": [["Si", 0.998, 0.5006, 0.584], ["Si", 0.1627, 0.8307, 0.5961], ["Si", 0.9986, 0.0006, 0.5959], ["Si", 0.1703, 0.3343, 0.5939], ["Si", 0.3303, 0.6623, 0.5936], ["Si", 0.3346, 0.1657, 0.5954], ["Si", 0.5007, 0.5006, 0.594], ["Si", 0.6648, 0.8322, 0.5941], ["Si", 0.5, 0.9973, 0.5943], ["Si", 0.6599, 0.3243, 0.5942], ["Si", 0.8326, 0.6696, 0.5942], ["Si", 0.8329, 0.1704, 0.5942], ["C", 0.166, 0.6678, 0.5796], ["C", 0.3314, 0.9972, 0.5815], ["C", 0.1666, 0.1656, 0.5813], ["C", 0.3337, 0.4989, 0.5797], ["C", 0.4973, 0.8301, 0.5804], ["C", 0.4987, 0.3323, 0.5804], ["C", 0.6668, 0.6673, 0.58], ["C", 0.8329, 0.0018, 0.5813], ["C", 0.6661, 0.1645, 0.5797], ["C", 0.8285, 0.4977, 0.5807], ["C", 0.9996, 0.8347, 0.581], ["C", 0.0016, 0.334, 0.5797], ["Si", 0.1676, 0.668, 0.5382], ["Si", 0.3325, 0.9996, 0.5402], ["Si", 0.1672, 0.1662, 0.54], ["Si", 0.3341, 0.4996, 0.5392], ["Si", 0.4998, 0.8326, 0.5395], ["Si", 0.4991, 0.3324, 0.5396], ["Si", 0.6667, 0.6673, 0.5394], ["Si", 0.8328, 0.9998, 0.5399], ["Si", 0.6658, 0.1654, 0.5393], ["Si", 0.8313, 0.4995, 0.5384], ["Si", 0.0002, 0.8347, 0.5399], ["Si", 0.0004, 0.3326, 0.5381], ["C", 0.1667, 0.5, 0.5256], ["C", 0.3333, 0.8333, 0.5256], ["C", 0.1667, 1.0, 0.5256], ["C", 0.3333, 0.3333, 0.5256], ["C", 0.5, 0.6667, 0.5256], ["C", 0.5, 0.1667, 0.5256], ["C", 0.6667, 0.5, 0.5256], ["C", 0.8333, 0.8333, 0.5256], ["C", 0.6667, 1.0, 0.5256], ["C", 0.8333, 0.3333, 0.5256], ["C", 0.0, 0.6667, 0.5256], ["C", 0.0, 0.1667, 0.5256], ["Si", 0.1667, 0.5, 0.4846], ["Si", 0.3333, 0.8333, 0.4846], ["Si", 0.1667, 1.0, 0.4846], ["Si", 0.3333, 0.3333, 0.4846], ["Si", 0.5, 0.6667, 0.4846], ["Si", 0.5, 0.1667, 0.4846], ["Si", 0.6667, 0.5, 0.4846], ["Si", 0.8333, 0.8333, 0.4846], ["Si", 0.6667, 1.0, 0.4846], ["Si", 0.8333, 0.3333, 0.4846], ["Si", 0.0, 0.6667, 0.4846], ["Si", 0.0, 0.1667, 0.4846], ["C", 0.1667, 0.6667, 0.4709], ["C", 0.3333, 0.0, 0.4709], ["C", 0.1667, 0.1667, 0.4709], ["C", 0.3333, 0.5, 0.4709], ["C", 0.5, 0.8333, 0.4709], ["C", 0.5, 0.3333, 0.4709], ["C", 0.6667, 0.6667, 0.4709], ["C", 0.8333, 0.0, 0.4709], ["C", 0.6667, 0.1667, 0.4709], ["C", 0.8333, 0.5, 0.4709], ["C", 0.0, 0.8333, 0.4709], ["C", 0.0, 0.3333, 0.4709], ["Si", 0.1667, 0.6667, 0.43], ["Si", 0.3333, 0.0, 0.43], ["Si", 0.1667, 0.1667, 0.43], ["Si", 0.3333, 0.5, 0.43], ["Si", 0.5, 0.8333, 0.43], ["Si", 0.5, 0.3333, 0.43], ["Si", 0.6667, 0.6667, 0.43], ["Si", 0.8333, 0.0, 0.43], ["Si", 0.6667, 0.1667, 0.43], ["Si", 0.8333, 0.5, 0.43], ["Si", 0.0, 0.8333, 0.43], ["Si", 0.0, 0.3333, 0.43], ["C", 1.0, 0.5, 0.4165], ["C", 0.1667, 0.8333, 0.4165], ["C", 0.0, 0.0, 0.4165], ["C", 0.1667, 0.3333, 0.4165], ["C", 0.3333, 0.6667, 0.4165], ["C", 0.3333, 0.1667, 0.4165], ["C", 0.5, 0.5, 0.4165], ["C", 0.6667, 0.8333, 0.4165], ["C", 0.5, 1.0, 0.4165], ["C", 0.6667, 0.3333, 0.4165], ["C", 0.8333, 0.6667, 0.4165], ["C", 0.8333, 0.1667, 0.4165], ["Si", 1.0, 0.5, 0.3755], ["Si", 0.1667, 0.8333, 0.3755], ["Si", 0.0, 0.0, 0.3755], ["Si", 0.1667, 0.3333, 0.3755], ["Si", 0.3333, 0.6667, 0.3755], ["Si", 0.3333, 0.1667, 0.3755], ["Si", 0.5, 0.5, 0.3755], ["Si", 0.6667, 0.8333, 0.3755], ["Si", 0.5, 1.0, 0.3755], ["Si", 0.6667, 0.3333, 0.3755], ["Si", 0.8333, 0.6667, 0.3755], ["Si", 0.8333, 0.1667, 0.3755], ["C", 0.1667, 0.6667, 0.3618], ["C", 0.3333, 0.0, 0.3618], ["C", 0.1667, 0.1667, 0.3618], ["C", 0.3333, 0.5, 0.3618], ["C", 0.5, 0.8333, 0.3618], ["C", 0.5, 0.3333, 0.3618], ["C", 0.6667, 0.6667, 0.3618], ["C", 0.8333, 0.0, 0.3618], ["C", 0.6667, 0.1667, 0.3618], ["C", 0.8333, 0.5, 0.3618], ["C", 0.0, 0.8333, 0.3618], ["C", 0.0, 0.3333, 0.3618], ["H", 0.1667, 0.6667, 0.3386], ["H", 0.3333, 0.0, 0.3386], ["H", 0.1667, 0.1667, 0.3386], ["H", 0.3333, 0.5, 0.3386], ["H", 0.5, 0.8333, 0.3386], ["H", 0.5, 0.3333, 0.3386], ["H", 0.6667, 0.6667, 0.3386], ["H", 0.8333, 0.0, 0.3386], ["H", 0.6667, 0.1667, 0.3386], ["H", 0.8333, 0.5, 0.3386], ["H", 0.0, 0.8333, 0.3386], ["H", 0.0, 0.3333, 0.3386], ["Si", 0.9952, 0.4941, 0.9992], ["Si", 0.1674, 0.832, 0.9999], ["Si", 0.0023, 0.996, 0.0005], ["Si", 0.162, 0.3297, 0.001], ["Si", 0.3313, 0.6643, 0.9991], ["Si", 0.3344, 0.1738, 0.0003], ["Si", 0.5037, 0.5029, 0.9995], ["Si", 0.6692, 0.8332, 0.9983], ["Si", 0.5003, 0.0059, 0.9999], ["Si", 0.6672, 0.3372, 0.9991], ["Si", 0.8384, 0.6682, 0.0003], ["Si", 0.8336, 0.165, 0.0013], ["C", 0.165, 0.6633, 0.0126], ["C", 0.3331, 0.0028, 0.013], ["C", 0.1657, 0.1662, 0.0143], ["C", 0.333, 0.499, 0.0125], ["C", 0.4998, 0.8344, 0.012], ["C", 0.5022, 0.3366, 0.0136], ["C", 0.6693, 0.6686, 0.0131], ["C", 0.834, 0.9978, 0.0133], ["C", 0.6675, 0.1692, 0.0132], ["C", 0.8336, 0.4996, 0.0136], ["C", 0.0032, 0.8327, 0.0143], ["C", 0.9985, 0.3323, 0.0144], ["Si", 0.1659, 0.6656, 0.054], ["Si", 0.3331, 0.0006, 0.0542], ["Si", 0.1663, 0.1664, 0.0547], ["Si", 0.3332, 0.4998, 0.0541], ["Si", 0.4999, 0.8334, 0.0538], ["Si", 0.5008, 0.3342, 0.0544], ["Si", 0.6672, 0.6671, 0.0541], ["Si", 0.8332, 0.999, 0.0543], ["Si", 0.6667, 0.1674, 0.0543], ["Si", 0.8333, 0.4996, 0.0543], ["Si", 0.0007, 0.8332, 0.0547], ["Si", 0.9996, 0.3333, 0.0548], ["C", 0.1667, 0.5, 0.0681], ["C", 0.3333, 0.8333, 0.0681], ["C", 0.1667, 1.0, 0.0681], ["C", 0.3333, 0.3333, 0.0681], ["C", 0.5, 0.6667, 0.0681], ["C", 0.5, 0.1667, 0.0681], ["C", 0.6667, 0.5, 0.0681], ["C", 0.8333, 0.8333, 0.0681], ["C", 0.6667, 1.0, 0.0681], ["C", 0.8333, 0.3333, 0.0681], ["C", 0.0, 0.6667, 0.0681], ["C", 0.0, 0.1667, 0.0681], ["Si", 0.1667, 0.5, 0.1091], ["Si", 0.3333, 0.8333, 0.1091], ["Si", 0.1667, 1.0, 0.1091], ["Si", 0.3333, 0.3333, 0.1091], ["Si", 0.5, 0.6667, 0.1091], ["Si", 0.5, 0.1667, 0.1091], ["Si", 0.6667, 0.5, 0.1091], ["Si", 0.8333, 0.8333, 0.1091], ["Si", 0.6667, 1.0, 0.1091], ["Si", 0.8333, 0.3333, 0.1091], ["Si", 0.0, 0.6667, 0.1091], ["Si", 0.0, 0.1667, 0.1091], ["C", 0.1667, 0.6667, 0.1228], ["C", 0.3333, 0.0, 0.1228], ["C", 0.1667, 0.1667, 0.1228], ["C", 0.3333, 0.5, 0.1228], ["C", 0.5, 0.8333, 0.1228], ["C", 0.5, 0.3333, 0.1228], ["C", 0.6667, 0.6667, 0.1228], ["C", 0.8333, 0.0, 0.1228], ["C", 0.6667, 0.1667, 0.1228], ["C", 0.8333, 0.5, 0.1228], ["C", 0.0, 0.8333, 0.1228], ["C", 0.0, 0.3333, 0.1228], ["Si", 0.1667, 0.6667, 0.1636], ["Si", 0.3333, 0.0, 0.1636], ["Si", 0.1667, 0.1667, 0.1636], ["Si", 0.3333, 0.5, 0.1636], ["Si", 0.5, 0.8333, 0.1636], ["Si", 0.5, 0.3333, 0.1636], ["Si", 0.6667, 0.6667, 0.1636], ["Si", 0.8333, 0.0, 0.1636], ["Si", 0.6667, 0.1667, 0.1636], ["Si", 0.8333, 0.5, 0.1636], ["Si", 0.0, 0.8333, 0.1636], ["Si", 0.0, 0.3333, 0.1636], ["C", 1.0, 0.5, 0.1772], ["C", 0.1667, 0.8333, 0.1772], ["C", 0.0, 0.0, 0.1772], ["C", 0.1667, 0.3333, 0.1772], ["C", 0.3333, 0.6667, 0.1772], ["C", 0.3333, 0.1667, 0.1772], ["C", 0.5, 0.5, 0.1772], ["C", 0.6667, 0.8333, 0.1772], ["C", 0.5, 1.0, 0.1772], ["C", 0.6667, 0.3333, 0.1772], ["C", 0.8333, 0.6667, 0.1772], ["C", 0.8333, 0.1667, 0.1772], ["Si", 1.0, 0.5, 0.2182], ["Si", 0.1667, 0.8333, 0.2182], ["Si", 0.0, 0.0, 0.2182], ["Si", 0.1667, 0.3333, 0.2182], ["Si", 0.3333, 0.6667, 0.2182], ["Si", 0.3333, 0.1667, 0.2182], ["Si", 0.5, 0.5, 0.2182], ["Si", 0.6667, 0.8333, 0.2182], ["Si", 0.5, 1.0, 0.2182], ["Si", 0.6667, 0.3333, 0.2182], ["Si", 0.8333, 0.6667, 0.2182], ["Si", 0.8333, 0.1667, 0.2182], ["C", 0.1667, 0.6667, 0.2318], ["C", 0.3333, 0.0, 0.2318], ["C", 0.1667, 0.1667, 0.2318], ["C", 0.3333, 0.5, 0.2318], ["C", 0.5, 0.8333, 0.2318], ["C", 0.5, 0.3333, 0.2318], ["C", 0.6667, 0.6667, 0.2318], ["C", 0.8333, 0.0, 0.2318], ["C", 0.6667, 0.1667, 0.2318], ["C", 0.8333, 0.5, 0.2318], ["C", 0.0, 0.8333, 0.2318], ["C", 0.0, 0.3333, 0.2318], ["H", 0.1667, 0.6667, 0.255], ["H", 0.3333, 0.0, 0.255], ["H", 0.1667, 0.1667, 0.255], ["H", 0.3333, 0.5, 0.255], ["H", 0.5, 0.8333, 0.255], ["H", 0.5, 0.3333, 0.255], ["H", 0.6667, 0.6667, 0.255], ["H", 0.8333, 0.0, 0.255], ["H", 0.6667, 0.1667, 0.255], ["H", 0.8333, 0.5, 0.255], ["H", 0.0, 0.8333, 0.255], ["H", 0.0, 0.3333, 0.255], ["La", 0.1773, 0.9643, 0.749], ["O", 0.2444, 0.1528, 0.7996], ["O", 0.3411, 0.1668, 0.631], ["O", 0.1467, 0.8068, 0.6309], ["Sc", 0.9949, 0.1387, 0.9434], ["O", 0.3551, 0.8745, 0.7373], ["O", 0.5052, 0.5083, 0.6292], ["La", 0.4726, 0.3574, 0.7254], ["O", 0.386, 0.4663, 0.842], ["O", 0.8517, 0.1962, 0.6293], ["O", 0.4185, 0.1618, 0.7531], ["O", 0.2219, 0.516, 0.8989], ["Sc", 0.0099, 0.4058, 0.7805], ["O", 0.5296, 0.0293, 0.7851], ["La", 0.3543, 0.4073, 0.7904], ["O", 0.0777, 0.7751, 0.7143], ["La", 0.9957, 0.8175, 0.667], ["O", 0.3702, 0.4229, 0.687], ["O", 0.9679, 0.2031, 0.7944], ["O", 0.0469, 0.8904, 0.8385], ["La", 0.2718, 0.0183, 0.9328], ["O", 0.2162, 0.2792, 0.7396], ["O", 0.4322, 0.5777, 0.7444], ["La", 0.7182, 0.0194, 0.8028], ["O", 0.4909, 0.3769, 0.9015], ["O", 0.1628, 0.1538, 0.9126], ["La", 0.7057, 0.5745, 0.9299], ["O", 0.8524, 0.6729, 0.9654], ["O", 0.6622, 0.8325, 0.6297], ["La", 0.6335, 0.6882, 0.8428], ["O", 0.6629, 0.8333, 0.9625], ["La", 0.9232, 0.5239, 0.7265], ["O", 0.2141, 0.8513, 0.7912], ["Sc", 0.7184, 0.505, 0.7944], ["O", 0.4146, 0.0766, 0.8448], ["O", 0.8469, 0.2804, 0.7468], ["La", 0.7721, 0.0173, 0.6617], ["O", 0.0589, 0.3302, 0.6914], ["La", 0.9592, 0.9966, 0.8802], ["O", 0.1318, 0.5236, 0.747], ["Sc", 0.0316, 0.7228, 0.8148], ["O", 0.1747, 0.8291, 0.9643], ["Sc", 0.4674, 0.1079, 0.659], ["O", 0.4902, 0.8072, 0.8278], ["La", 0.693, 0.7338, 0.7424], ["O", 0.9655, 0.9427, 0.7705], ["O", 0.9568, 0.0155, 0.6926], ["Sc", 0.4173, 0.118, 0.8006], ["O", 0.3327, 0.666, 0.9626], ["O", 0.8194, 0.9417, 0.8363], ["La", 0.4726, 0.6587, 0.6633], ["O", 0.0985, 0.6481, 0.848], ["O", 0.7019, 0.9542, 0.7508], ["La", 0.587, 0.0924, 0.734], ["O", 0.8397, 0.1628, 0.9657], ["O", 0.4033, 0.8668, 0.9095], ["O", 0.6866, 0.6893, 0.6907], ["O", 0.6709, 0.3445, 0.9633], ["La", 0.3639, 0.2542, 0.8608], ["La", 0.1842, 0.1988, 0.6658], ["La", 0.3241, 0.4038, 0.9304], ["O", 0.5238, 0.9621, 0.6862], ["O", 0.8154, 0.6111, 0.8324], ["O", 0.1134, 0.1937, 0.8497], ["O", 0.7089, 0.5134, 0.7474], ["O", 0.2589, 0.6309, 0.6885], ["O", 0.5117, 0.0011, 0.6292], ["La", 0.6714, 0.4812, 0.6616], ["O", 0.51, 0.5114, 0.9639], ["La", 0.3526, 0.7459, 0.7783], ["La", 0.3373, 0.8499, 0.8608], ["O", 0.9282, 0.5388, 0.7865], ["O", 0.1631, 0.3376, 0.6292], ["La", 0.0697, 0.4782, 0.6541], ["O", 0.3352, 0.1923, 0.9652], ["Sc", 0.0375, 0.0467, 0.8126], ["O", 0.2755, 0.0112, 0.6828], ["O", 0.1104, 0.8253, 0.8976], ["La", 0.7874, 0.2828, 0.9307], ["La", 0.129, 0.6411, 0.9288], ["O", 0.009, 0.9917, 0.9651], ["O", 0.8306, 0.664, 0.6292], ["La", 0.961, 0.1375, 0.7378], ["Sc", 0.4988, 0.8478, 0.9454], ["O", 0.7881, 0.7323, 0.8865], ["O", 0.651, 0.3112, 0.6292], ["O", 0.9958, 0.0034, 0.6316], ["O", 0.2023, 0.5059, 0.8029], ["O", 0.8818, 0.1397, 0.9081], ["O", 0.6187, 0.6272, 0.7929], ["O", 0.911, 0.5443, 0.6761], ["Sc", 0.297, 0.835, 0.6974], ["Sc", 0.9391, 0.6746, 0.8735], ["O", 0.5383, 0.3329, 0.8075], ["O", 0.4998, 0.0133, 0.9638], ["O", 0.5728, 0.2637, 0.6919], ["O", 0.985, 0.4762, 0.9635], ["Sc", 0.2409, 0.4702, 0.7181], ["La", 0.1513, 0.4345, 0.8531], ["O", 0.8832, 0.5163, 0.9043], ["O", 0.3077, 0.646, 0.6283], ["O", 0.1442, 0.3167, 0.9653]]}, "definitions": "The barrier for holes is the channel's valence edge less the insulator's, and that for electrons is the insulator's conduction edge less the channel's. By our own rule, the glass's valence edge passes over one filled level for every 20 anions, which in oxides usually puts it 0.2 to 0.7 eV under the highest, and with nitrogen can put it further. Its conduction edge passes over up to as many empty levels that are spread over fewer than ten atoms.", "run_times": ["r²SCAN and HSE06 on the channel's crystal (8 atoms): 8 s on 16 vCPUs (Intel Xeon).", "melt, quench and vibrations of the glass with PET-MAD, 6 runs (100 atoms): 1,691 to 1,967 s each on 4 vCPUs (AMD EPYC).", "r²SCAN relaxation of the glass in the DFT code, 6 runs (100 atoms): 163 to 811 s each on 16 vCPUs (AMD EPYC, Intel Xeon).", "levels of the glass in the DFT code, once with HSE06 and twice with dielectric-dependent PBE0, 6 runs (100 atoms): 260 to 1,423 s each on 16 vCPUs (AMD EPYC, Intel Xeon).", "melt and quench of the insulator on the channel with PET-MAD, 10 runs (270 atoms): 634 to 1,962 s each on 16 vCPUs (AMD EPYC, Intel Xeon).", "r²SCAN relaxation of the stack in the DFT code, 10 runs (366 atoms): 245 to 580 s each on 16 vCPUs (AMD EPYC, Intel Xeon)."]}